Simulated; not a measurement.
{"material": "amorphous B₆₁Al₃₉ oxide", "family": "silicate glasses and oxynitrides", "design": {"base": "B", "second": "Al", "second_percent": 39, "third": null, "third_percent": 0, "fourth": null, "fourth_percent": 0, "nitrogen": 0}, "nominal_atomic_percent": {"Al": 15.6, "B": 24.4, "O": 60.0}, "method": "One cell of this glass, which learned potentials quenched from the melt and DFT then relaxed. One cell's values scatter about the glass's. Springs kept the hot anions from pairing. So fast a quench leaves more disorder than a real glass has, and the composition may really crystallise or unmix. VASP then calculated the cells in r²SCAN+rVV10 at one k-point, without spin. A cell counts as relaxed if no force is over 0.15 eV/Å. A learned potential proposes how the ions follow a strain or a field, and directions in which it slides are pinned. That can leave one cell's modulus a fifth too high. The moduli are Voigt's averages, an upper bound. Neighbours are counted within 1.32 times the cation's usual distance to its three nearest anions, and their means are over the cations. The mean bond length averages each kind of bond's median. The formation energy is from the elements' crystals and molecules, whose runs had their own cutoff and k-meshes, with no correction. The electrons' responses are plain r²SCAN's. The spectrum is of independent electrons on a finer mesh, with the empty bands raised by HSE06's shift. Tauc's line is fitted where α is 30,000 to 200,000 per cm, and no gap is given where it ends well below the cells' lowest transitions. The index is at 633 nm, from ε∞ in a finite field, with that spectrum's dispersion.", "check_against_measurements": {"summary": "Against measurements on dense films and bulk glasses of oxides and oxynitrides, this method's mean error, and its root-mean-square error in a change, were: density 1% low and 5% (45 cases); Young's modulus 18% low and 21% (29 cases); index 1% high and 3% (34 cases); dielectric constant κ 3% low and 37% (76 cases); Tauc gap 13% low and 23% (31 cases, and 1 with no value). Over amorphous materials of all sorts, they were 1% high and 2% for 50 bond lengths, and 1% high and 13% for 53 coordination numbers. No formation energy or thermal conductivity was compared.", "properties": {"density": {"bar": "met", "least_change_taken_as_resolved": "12%"}, "Young's modulus": {"bar": "missed, with an error in a change of 21% (23% among films), against a bar of 11% and 64% for predicting no change", "least_change_taken_as_resolved": "26%"}, "refractive index": {"bar": "missed, with an error in a change of 4.1% among films, against a bar of 3.5% and 19% for predicting no change", "least_change_taken_as_resolved": "7%"}, "dielectric constant κ": {"bar": "missed, with an error in a change of 37% (45% among films), against a bar of 15% and 90% for predicting no change", "least_change_taken_as_resolved": "57%"}, "Tauc gap": {"bar": "missed, with an error in a change of 23%, against a bar of 9% and 39% for predicting no change", "least_change_taken_as_resolved": "26%"}, "mean bond length": {"bar": "missed, with an error in a change of 2.7% among films, against a bar of 2% and 22% for predicting no change", "least_change_taken_as_resolved": "4%"}, "mean coordination number": {"bar": "missed, with an error in a change of 13% (15% among films), against a bar of 10% and 69% for predicting no change", "least_change_taken_as_resolved": "17%"}}}, "atoms_in_the_cell": {"Al": 16, "B": 24, "O": 60}, "density_g_per_cm3": 2.226, "youngs_modulus_gpa": 55.752, "mean_coordination": 3.6, "mean_bond_length_angstrom": 1.582, "formation_energy_ev_per_atom": -2.757, "static_dielectric_constant": 5.104, "refractive_index": 1.525, "tauc_gap_ev": 6.853, "bulk_modulus_gpa": 37.902, "shear_modulus_gpa": 22.215, "electronic_dielectric_constant": 2.298, "hse06_gap_between_levels_at_gamma_ev": 6.215, "failures": [], "structure_from_the_learned_potential": {"cubic_cell_side_angstrom": 10.699, "positions_angstrom": {"Al": [[5.392, 0.571, 10.123], [2.19, 4.557, 3.463], [5.778, 5.157, 7.485], [4.046, 9.665, 8.235], [2.284, 9.739, 3.055], [9.16, 4.82, 0.588], [5.064, 8.151, 2.696], [4.093, 5.759, 4.558], [8.064, 6.418, 9.385], [0.368, 0.878, 6.717], [3.291, 9.673, 0.649], [3.938, 5.146, 1.052], [1.385, 8.953, 6.884], [3.831, 1.964, 4.104], [6.256, 3.893, 9.968], [6.619, 2.108, 3.56]], "B": [[5.333, 10.688, 2.423], [8.031, 3.633, 6.512], [9.275, 6.051, 3.296], [5.605, 7.981, 7.176], [1.171, 1.024, 1.19], [4.35, 8.559, 5.16], [6.766, 8.951, 9.151], [0.331, 5.438, 9.349], [10.226, 9.964, 8.92], [1.331, 3.345, 8.194], [10.636, 8.125, 2.623], [8.613, 1.473, 5.537], [0.423, 8.532, 0.14], [2.226, 7.004, 10.516], [3.543, 3.964, 9.315], [9.563, 0.828, 10.63], [1.142, 6.358, 5.41], [9.552, 5.211, 5.515], [5.443, 3.554, 5.786], [0.823, 3.525, 1.32], [2.86, 0.032, 5.223], [4.631, 1.363, 6.819], [7.875, 2.497, 0.927], [6.49, 6.112, 1.007]], "O": [[5.983, 7.02, 1.847], [1.303, 4.6, 2.021], [7.723, 1.291, 4.549], [9.508, 0.338, 9.339], [5.419, 3.064, 4.465], [5.042, 8.886, 6.279], [9.07, 4.523, 6.585], [2.1, 0.013, 1.465], [9.879, 7.283, 3.373], [4.697, 7.453, 4.37], [5.125, 2.601, 6.806], [2.752, 8.659, 7.83], [2.675, 3.192, 4.3], [5.696, 5.021, 0.659], [2.575, 0.558, 3.922], [9.211, 5.263, 2.249], [3.481, 8.724, 2.161], [0.497, 4.41, 8.504], [1.76, 10.58, 6.106], [8.738, 5.595, 4.51], [5.808, 9.652, 3.136], [1.446, 2.284, 1.561], [8.249, 2.315, 6.609], [0.828, 2.229, 7.636], [9.716, 5.783, 9.747], [5.133, 1.211, 3.045], [1.85, 8.371, 0.065], [0.976, 7.519, 6.035], [5.522, 8.558, 8.455], [0.221, 5.348, 5.399], [7.772, 8.069, 8.983], [4.763, 4.476, 8.845], [2.291, 5.978, 4.669], [3.954, 0.931, 5.651], [6.692, 10.105, 9.775], [10.497, 3.647, 0.479], [9.834, 0.923, 5.546], [3.269, 9.297, 4.821], [6.003, 6.786, 6.907], [0.056, 0.577, 0.567], [4.958, 10.59, 1.114], [7.926, 3.602, 0.063], [3.291, 3.952, 10.645], [10.5, 8.885, 9.699], [4.643, 4.811, 5.932], [8.507, 1.337, 0.572], [7.07, 5.107, 8.763], [10.445, 8.158, 1.236], [1.359, 6.224, 9.814], [4.776, 0.512, 7.834], [0.037, 9.972, 7.64], [5.762, 2.232, 10.131], [3.395, 6.651, 0.328], [0.802, 8.929, 3.245], [7.716, 6.229, 0.417], [2.682, 3.446, 8.393], [6.764, 4.154, 6.278], [3.832, 5.206, 2.857], [7.283, 2.666, 2.108], [3.799, 10.293, 9.827]]}}, "structure_relaxed_by_dft": {"cubic_cell_side_angstrom": 10.719, "positions_angstrom": {"Al": [[5.399, 0.579, 10.156], [2.196, 4.569, 3.466], [5.787, 5.183, 7.506], [4.055, 9.689, 8.25], [2.288, 9.751, 3.063], [9.186, 4.818, 0.564], [5.078, 8.16, 2.698], [4.096, 5.772, 4.57], [8.093, 6.438, 9.402], [0.371, 0.87, 6.745], [3.29, 9.698, 0.649], [3.962, 5.163, 1.06], [1.391, 8.971, 6.9], [3.83, 1.971, 4.114], [6.272, 3.91, 9.982], [6.614, 2.134, 3.562]], "B": [[5.339, 10.717, 2.432], [8.034, 3.641, 6.537], [9.305, 6.022, 3.283], [5.611, 8.004, 7.19], [1.171, 1.026, 1.188], [4.342, 8.574, 5.164], [6.785, 8.978, 9.181], [0.342, 5.445, 9.366], [10.242, 9.971, 8.946], [1.34, 3.346, 8.209], [10.674, 8.109, 2.63], [8.638, 1.492, 5.542], [0.428, 8.536, 0.143], [2.24, 7.017, 10.538], [3.56, 3.965, 9.343], [9.572, 0.826, 10.648], [1.143, 6.372, 5.427], [9.571, 5.201, 5.521], [5.434, 3.57, 5.809], [0.829, 3.533, 1.313], [2.858, 0.037, 5.227], [4.628, 1.37, 6.831], [7.866, 2.496, 0.916], [6.515, 6.127, 1.008]], "O": [[6.007, 7.034, 1.856], [1.288, 4.604, 2.039], [7.774, 1.356, 4.52], [9.505, 0.317, 9.363], [5.42, 3.08, 4.481], [5.027, 8.897, 6.289], [9.08, 4.53, 6.6], [2.089, 0.003, 1.466], [9.935, 7.241, 3.377], [4.685, 7.47, 4.368], [5.106, 2.615, 6.819], [2.762, 8.679, 7.846], [2.68, 3.205, 4.308], [5.715, 5.036, 0.656], [2.575, 0.562, 3.921], [9.227, 5.245, 2.225], [3.498, 8.755, 2.162], [0.512, 4.422, 8.512], [1.758, 10.598, 6.113], [8.762, 5.554, 4.494], [5.812, 9.669, 3.133], [1.457, 2.291, 1.553], [8.253, 2.319, 6.624], [0.836, 2.227, 7.652], [9.739, 5.792, 9.754], [5.135, 1.212, 3.075], [1.862, 8.386, 0.068], [0.988, 7.536, 6.056], [5.539, 8.597, 8.464], [0.217, 5.366, 5.421], [7.79, 8.092, 9.012], [4.779, 4.486, 8.864], [2.293, 5.988, 4.677], [3.95, 0.938, 5.657], [6.691, 10.126, 9.816], [10.542, 3.666, 0.445], [9.851, 0.915, 5.579], [3.267, 9.319, 4.817], [6.018, 6.809, 6.926], [0.057, 0.596, 0.551], [4.955, 10.643, 1.123], [7.941, 3.609, 0.057], [3.316, 3.966, 10.68], [10.524, 8.892, 9.721], [4.644, 4.838, 5.953], [8.52, 1.344, 0.576], [7.082, 5.131, 8.786], [10.477, 8.158, 1.242], [1.355, 6.238, 9.851], [4.773, 0.513, 7.841], [0.058, 9.994, 7.672], [5.78, 2.243, 10.136], [3.413, 6.661, 0.328], [0.822, 8.915, 3.253], [7.74, 6.243, 0.41], [2.69, 3.44, 8.432], [6.765, 4.163, 6.312], [3.839, 5.216, 2.864], [7.239, 2.657, 2.081], [3.814, 10.307, 9.848]]}}, "run_times": ["melt and quench on the learned potential PET-MAD-S 1.6 (with VASP's single points, to correct its pressure), 6 runs (100 atoms): 3,479 to 6,987 s each on 4 vCPUs (AMD EPYC, Intel Xeon).", "r²SCAN+rVV10 relaxation in VASP, 6 runs (100 atoms): 214 to 363 s each on 16 vCPUs (AMD EPYC).", "r²SCAN response to a field in VASP, 4 runs (100 atoms): 821 to 1,258 s each on 16 vCPUs (AMD EPYC, Intel Xeon).", "r²SCAN+rVV10 force constants in VASP, 4 runs (100 atoms): 453 to 634 s each on 16 vCPUs (AMD EPYC, Intel Xeon).", "r²SCAN+rVV10 elastic constants in VASP, 6 runs (100 atoms): 553 to 1,588 s each on 16 vCPUs (AMD EPYC, Intel Xeon).", "HSE06 levels in VASP, 4 runs (100 atoms): 97 to 132 s each on 16 vCPUs (AMD EPYC, Intel Xeon).", "r²SCAN optical spectrum in VASP, 4 runs (100 atoms): 289 to 516 s each on 16 vCPUs (AMD EPYC, Intel Xeon)."]}